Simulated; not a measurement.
{"formula": "LaOBr", "space_group": "P4/nmm", "property": "the gap and the moments in HISS, a hybrid with two range separations", "method": {"name": "a middle-range hybrid, starting from the crystal as relaxed in r²SCAN", "program": "dft", "run_in": "HISS", "in_general": "HISS has exact exchange only at middle range (Lucero et al., 2012). Spin–orbit coupling and zero-point motion are left out. Allowing for those, in our tests it usually beat HSE06 in main-group semiconductors above 1.5 eV (tetrahedral ones mostly within 0.3), copper and silver halides, and wide-gap ionic crystals, though there it stays too narrow. Narrower gaps were too wide, and transition-metal oxides' by up to 3 eV. The DFT code gives the levels and the moments, and our own scripts find the band edges among them.", "caveats": ["The authors of HISS fitted its three parameters partly to the band gaps of a small set of solids, and this crystal may have been among them."]}, "notes": ["The DFT code calculated the crystal as relaxed in r²SCAN, with no atom moved, in HISS, which has exact exchange only at middle range, on PBE: at most 36%, where two electrons are 0.8 Å apart, and none where they meet or are far apart."], "structure": {"origin_choice": 2, "cell": {"a": 4.142, "c": 7.647}, "sites": [["La", "2c", 0.25, 0.25, 0.1572], ["O", "2a", 0.75, 0.25, 0], ["Br", "2c", 0.25, 0.25, 0.6427]], "relaxed_in": "r²SCAN", "starting_structure": "a measured one from the Crystallography Open Database"}, "values": {"band_gap_by_HISS_in_eV": 5.91, "excess_of_the_least_direct_gap_over_the_band_gap_by_HISS_in_eV": 0}, "notes_on_the_results": {"notes": ["Band gap (HISS): 5.91 eV, direct, at Γ. r²SCAN's own gap is 4.29 eV, and direct."]}, "run_times": {"this_calculation": ["HISS single point with band energies (6 atoms, 75 k-points, bands at 2 k-points): 24 s on 16 vCPUs (AMD EPYC)."]}}